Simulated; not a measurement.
{"formula": "Ra2NiPoO6", "space_group": "R-3m", "property": "effective masses", "method": {"name": "r²SCAN+U without spin–orbit coupling or phonons, as the bare bands' conductivity masses, averaged over each edge's carriers at 300 K", "program": "The DFT code and BoltzTraP2 26.3.1", "known_error": "We have no test on magnets, whose masses depend strongly on the functional and the U."}, "notes": ["A carrier's mass is the harmonic mean over directions.", "The distance to the next band is the least at one k-point, among the states within 0.1 eV of the edge.", "The masses are averaged over magnetic domains.", "Spin–orbit coupling on its heavy atoms can change the masses markedly.", "The moments are held in their order, which a real crystal may have lost at 300 K. Another order, even of nearly the same energy, can halve or double a heavy mass.", "Values are capped at 50 mₑ. A heavier mass is only rough, and the interpolation's noise can make it far too light.", "These masses can depend strongly on the U, and with the same U two codes differed by a quarter in one of our tests. Real carriers in such a crystal may hop as small polarons, which are left out.", "The remaining notes are on the crystal's structure and ground state.", "Rough estimates, from structures that learned potentials relaxed, put some other structures of this formula higher, and DFT didn't calculate them.", "Nearly all the compounds of Po and Ra from which the hull is built are copies of like elements' compounds, so a missing competing phase is likelier than usual.", "In our tests on oxides of divalent Mn or Ni, the gap in r²SCAN with a U was mostly too narrow, by up to 1.8 eV.", "r²SCAN+U can choose the wrong magnetic order, or give one to a crystal that really has none."], "values": {"electron_mass_mₑ": 0.49, "electron_masses_by_direction_mₑ": {"in the ab plane": 0.44, "along c": 0.63}, "electron_density_of_states_mass_mₑ": 0.46, "effective_density_of_conduction_states_at_300_K_per_cm3": 7.9e+18, "distance_to_the_next_conduction_band_of_its_spin_eV": 0.77, "hole_mass_mₑ": 2.3, "hole_masses_by_direction_mₑ": {"in the ab plane": 1.5, "along c": "over 50"}, "hole_density_of_states_mass_mₑ": 5.5, "effective_density_of_valence_states_at_300_K_per_cm3": 3.3e+20, "distance_to_the_next_valence_band_of_its_spin_eV": 0.15}, "structure": {"cell": {"a": 6.004, "c": 29.628}, "sites": [["Ra", "6c", 0, 0, 0.125], ["Ra", "6c", 0, 0, 0.2847], ["Ni", "6c", 0, 0, 0.4067], ["Po", "3a", 0, 0, 0], ["Po", "3b", 0, 0, 0.5], ["O", "18h", 0.1534, 0.8466, 0.457], ["O", "18h", 0.1609, 0.8391, 0.0405]], "relaxed_in": "r²SCAN+U (U = 2.4 eV on Ni)", "starting_structure": "a guess, made by putting other elements into another crystal's structure, with its cell estimated from like compounds, by learned potentials and a fit to DFT's volumes"}, "ground_state": {"method": "r²SCAN+U", "program": "dft", "energy_above_hull_meV_per_atom": 0, "magnetic_order": "antiferromagnetic"}, "notes_on_the_results": {"notes": ["Holes: 1.52 mₑ in the ab plane and 370 along c, with a harmonic mean of 2.28. Their density-of-states mass, with all bands and valleys, is 5.52 mₑ. At the edge's own wavevector, the next band of its spin lies 0.24 eV lower. Among the states within 0.1 eV of the edge, that vertical distance falls to about 0.15 eV.", "The magnetic cell is twice as large as the crystal's primitive cell. That folds the bands, so the next band can be the same one, brought from another wavevector."]}, "run_times": {"this_property": ["r²SCAN+U single point with band energies, 7 runs (40 atoms, 72 k-points, spin-polarised): from 2.5 min (bands at 33 k-points) to 16 min (bands at 257 k-points) on 16 vCPUs, summing to 67 min.", "BoltzTraP2, band interpolation and Boltzmann transport (40 atoms, 22 bands, 441 irreducible k-points): 6 s on 4 vCPUs (AMD EPYC).", "Together these used 18 vCPU-hours."]}}